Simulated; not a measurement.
{"formula": "YAsS3", "space_group": "Ama2", "property": "spin–orbit splittings at the band edges", "method": {"name": "r²SCAN with spin–orbit coupling", "program": "dft", "known_error": "In our tests on 11 semiconductors with no atom heavier than tellurium, r²SCAN's split-off energies were typically 5% under the measured ones (in Carrier and Wei, arXiv:cond-mat/0403409), while its gaps are usually too narrow, and its spin splittings have had only one test against measurement (Sakano et al., arXiv:1205.3005)."}, "notes": ["The bands, and so the gap, were made self-consistent with spin–orbit coupling, with no atom moved.", "Coordinates of k are in the reciprocal axes of the conventional cell.", "The remaining notes are on the crystal's structure and ground state.", "The gap in r²SCAN+rVV10 is typically 20 to 30% too narrow, by our tests."], "values": {"r²SCAN_gap_without_the_coupling_eV": 1.85, "r²SCAN_gap_with_the_coupling_eV": 1.85, "valence_top_at": "zone-boundary point k = (0, 1, 0)", "conduction_bottom_at": "zone-boundary point k = (0, 1, 0)", "valence_spin_splitting_meV": 0, "valence_spin_splitting_coefficient_α_eV_Å": 0.15, "conduction_spin_splitting_meV": 0, "conduction_spin_splitting_coefficient_α_eV_Å": "under 0.05"}, "structure": {"cell": {"a": 10.147, "b": 7.558, "c": 7.006}, "sites": [["Y", "4a", 0, 0, 0], ["As", "4b", 0.25, 0.1793, 0.3726], ["S", "4b", 0.25, 0.3858, 0.6089], ["S", "8c", 0.0794, 0.2913, 0.2028]], "relaxed_in": "r²SCAN+rVV10", "starting_structure": "a calculated one from the Alexandria database"}, "ground_state": {"method": "r²SCAN+rVV10", "program": "dft", "energy_above_hull_meV_per_atom": 82, "magnetic_order": "none"}, "notes_on_the_results": {"notes": ["Without the coupling, neither edge is a threefold level that lies clear of the other bands, so no split-off energy is given.", "Spins at the valence edge: the band's two branches lie within 1 meV of each other. Near the zone-boundary point k = (0, 1, 0) they part by 2αk, with a linear coefficient α of 0.15 eV Å along [0 1 0] and next to nothing across it. The spins keep mostly to one axis, along [1 0 0]. Their component along it makes up 100% of their squared length, with each direction of k weighted by its splitting squared. Rashba's pattern makes up 52% of the spins' squared length, with the same weights.", "Spins at the conduction edge: the band's two branches lie within 1 meV of each other. Near the zone-boundary point k = (0, 1, 0) they have no splitting that is linear in k, or one with a coefficient under 0.05 eV Å. The fit gives about 0.023, which is too small to be resolved here."]}, "run_times": {"this_property": ["r²SCAN single point, 2 runs (10 atoms): 10 s (48 k-points) and 18 s (144 k-points) on 4 vCPUs (AMD EPYC).", "r²SCAN single point with band energies, 2 runs (10 atoms, 48 k-points): 14 s (bands at 14 k-points) and 25 s (bands at 58 k-points) on 4 vCPUs (AMD EPYC).", "r²SCAN+SOC single point with band energies (10 atoms, 48 k-points, with a search for the band edges over many further k-points): 37 s on 16 vCPUs (AMD EPYC).", "Together these used 14 vCPU-minutes."]}}